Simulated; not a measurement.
{"material": "amorphous Mo₇₂Ni₂₈", "nominal_atomic_percent": {"Mo": 72.0, "Ni": 28.0}, "how_its_cells_were_made": "The learned potential PET-MAD-S 1.6 cooled 6 melts of about 100 atoms (starting temperature 1800 to 2000 K) at 14 to 48 K/ps, with its pressure corrected to DFT's, to 45% of their starting temperature, and then to 300 K in a few ps. VASP, in r²SCAN at one k-point, without spin, then relaxed each glass's atoms and volume at 0 K. So fast a quench leaves more disorder than a real glass has, and the composition may really crystallise or unmix.", "cell": "Number 6 of 6. One cell's values scatter about the glass's.", "atoms_in_the_cell": {"Mo": 72, "Ni": 28}, "structure": {"method": "A learned potential's quench, relaxed in r²SCAN by VASP.", "cubic_cell_side_angstrom": 11.303, "positions_angstrom": {"Mo": [[6.37, 8.32, 6.96], [4.03, 9.38, 7.98], [1.26, 9.55, 4.05], [10.86, 9.39, 6.57], [2.1, 10.49, 1.44], [6.42, 3.6, 4.1], [9.87, 2.83, 9.34], [4.25, 0.85, 1.26], [0.82, 6.92, 2.11], [11.08, 9.59, 1.45], [8.07, 10.15, 6.36], [1.63, 1.71, 1.52], [0.63, 2.54, 4.24], [6.03, 1.52, 8.15], [0.49, 3.0, 10.86], [5.24, 5.1, 10.64], [9.1, 10.13, 10.43], [8.88, 7.25, 6.28], [4.07, 5.5, 2.49], [9.0, 8.55, 8.4], [5.02, 11.16, 10.0], [6.9, 0.72, 0.97], [10.3, 0.09, 8.32], [7.78, 5.58, 0.23], [5.09, 8.14, 9.85], [8.66, 10.09, 1.72], [6.12, 3.3, 1.51], [6.61, 3.79, 6.69], [11.07, 0.36, 3.06], [3.49, 10.35, 5.62], [5.04, 7.8, 4.07], [1.86, 4.9, 4.21], [4.5, 1.88, 5.79], [8.34, 1.73, 2.82], [5.6, 0.86, 3.36], [3.62, 3.05, 3.26], [1.14, 0.3, 6.05], [9.96, 0.94, 0.5], [0.63, 11.27, 10.48], [4.22, 3.19, 8.39], [7.88, 1.08, 9.88], [4.78, 5.81, 7.96], [7.47, 8.21, 4.09], [1.38, 4.41, 1.77], [2.69, 0.77, 3.83], [11.23, 6.7, 7.63], [1.27, 1.74, 8.59], [2.5, 4.48, 9.44], [2.57, 7.32, 4.41], [10.24, 4.92, 0.84], [9.2, 3.16, 4.82], [0.68, 6.0, 10.44], [4.31, 4.7, 5.49], [0.15, 8.75, 9.32], [7.08, 1.29, 5.36], [2.54, 7.45, 8.99], [8.53, 1.92, 7.38], [10.07, 7.72, 0.04], [9.89, 0.46, 5.36], [3.47, 3.48, 0.41], [9.15, 4.62, 7.08], [3.15, 6.46, 0.2], [2.18, 2.94, 6.37], [6.58, 5.92, 2.74], [7.24, 3.74, 9.52], [9.53, 5.93, 9.42], [0.07, 6.94, 4.96], [5.46, 7.49, 0.98], [10.01, 9.02, 4.12], [7.13, 6.13, 8.44], [2.22, 5.68, 6.9], [9.51, 6.88, 2.6]], "Ni": [[3.11, 8.12, 2.1], [3.01, 1.43, 10.31], [4.04, 7.49, 6.36], [1.58, 10.38, 8.13], [6.17, 9.7, 2.35], [6.89, 10.01, 8.84], [1.8, 8.41, 6.59], [0.3, 4.26, 8.31], [3.44, 0.67, 7.81], [7.57, 7.79, 10.28], [10.69, 4.85, 3.51], [8.51, 5.54, 4.56], [3.95, 10.03, 3.16], [1.56, 8.35, 0.08], [6.46, 6.16, 5.68], [10.54, 2.8, 2.08], [8.47, 3.0, 0.41], [5.61, 10.89, 6.91], [5.38, 2.26, 10.58], [7.73, 7.94, 1.38], [0.05, 4.55, 5.9], [5.88, 10.08, 4.78], [8.48, 4.26, 2.48], [2.78, 9.99, 10.12], [4.3, 9.63, 0.62], [10.92, 2.36, 6.8], [8.01, 10.75, 3.88], [6.65, 9.73, 11.25]]}}, "density": {"method": "The volume that VASP's r²SCAN gave after the learned potential's quench.", "known_error": "Against 31 measured amorphous metals it was 3% high on average, and its root-mean-square error in a change was 9%.", "g_per_cm3": 9.83}, "resistivity": {"method": "Calculated by the Kubo–Greenwood formula, in r²SCAN without spin, by our plane-wave PAW DFT code, at 500 eV on a shifted 3×3×3 mesh. The formula's delta function is broadened to a half-width of 0.1 eV at 1/e of its height. The conductivity is averaged over the axes. The structure is VASP's relaxed one, with no thermal motion, so the temperature enters only by the Fermi function. Spin–orbit coupling, localisation beyond the cell, and a real sample's impurities, voids and surfaces are left out.", "known_error": "It narrowly missed our bar on 93 measured amorphous metals with under 40% of Mn, Fe and Co. It was about 10% low on average, and the root-mean-square error of the logarithm was 26% (32% among films), against 53% for one constant. By a split made afterwards, the 71 that are based on transition metals give 21% against 28%, with 83% of clearly different pairs in the right order, where our bar is 85%. All ten that measure over 300 µΩ cm came out at 0.4 to 0.7 of that. Only one of the 93 held nitrogen, and none was a boride or phosphide of an early transition metal.", "at_300_k_microohm_cm": 109.0, "at_other_broadenings_microohm_cm": {"0.05 eV": 111.0, "0.2 eV": 108.0, "0.4 eV": 105.0}, "notes_on_the_results": {"cautions": ["Among the checked alloys that were calculated at 100 to 200 µΩ cm, one constant did as well as this method (22%), so a small difference from another such alloy may not be real."]}}, "density_of_states": {"method": "Our sums over the same levels, in r²SCAN without spin, by our plane-wave PAW DFT code, each broadened by exp(−x²/s²) with s = 0.15 eV, and counting both spins.", "known_error": "It wasn't checked against measurements. A measured Sommerfeld coefficient is larger than the bare one, by the electrons' coupling to vibrations and spins.", "at_the_fermi_level_per_ev_and_atom": 0.86}, "run_times": ["r²SCAN ground state and Kubo–Greenwood sums in our DFT code (100 atoms): 311 s on 16 vCPUs (AMD EPYC)."]}